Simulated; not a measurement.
{"formula": "Sr2UNpN6", "space_group": "C2/m", "property": "plasma frequency and Fermi velocity", "method": {"name": "r²SCAN", "program": "The DFT code and BoltzTraP2 26.3.1", "known_error": "In our tests on 28 metals, its plasma frequencies missed the measured ones by 13% in the median and were mostly too high, most of all in the magnets Fe and FeSn, at 1.7 and 2.6 times the measured."}, "notes": ["BoltzTraP2 interpolated the bands from 366 irreducible k-points. The sums over the Fermi surface are at 300 K, without spin–orbit coupling. The plasma frequency is Drude's, unscreened. All electrons are taken to have one mean free path λ, which isn't calculated. Correlations that make electrons heavier are left out.", "In reality an actinide's 5f bands are much changed by spin–orbit coupling and by correlation, which are left out, so these figures are only a rough guide wherever those bands reach the Fermi level.", "The remaining notes are on the crystal's structure and ground state.", "In our tests against measurement, r²SCAN bound U₂N₃ too strongly, by 0.12 to 0.15 eV per atom, though it had UN's formation energy right.", "DFT can miss strong correlation in the 5f bands of uranium and neptunium, so the real states at the Fermi level may be quite different."], "caution": "The crystal's structure or ground state is in some doubt; see the notes after the results.", "values": {"plasma_frequency_eV": 2.66, "rms_fermi_velocity_1e5_m_per_s": 2.91, "resistivity_times_mean_free_path_1e-16_ohm_m2": 21.3, "lowest_plasma_frequency_eV": 1.96, "highest_plasma_frequency_eV": 2.98, "resistivity_times_mean_free_path_along_best_axis_1e-16_ohm_m2": 18.3, "resistivity_times_mean_free_path_along_worst_axis_1e-16_ohm_m2": 31.3}, "structure": {"cell": {"a": 10.24, "b": 5.949, "c": 6, "beta": 124.78}, "sites": [["Sr", "4i", 0.2515, 0, 0.7547], ["U", "2a", 0, 0, 0], ["Np", "2d", 0, 0.5, 0.5], ["N", "4i", 0.2745, 0, 0.3281], ["N", "8j", 0.0285, 0.2435, 0.7857]], "relaxed_in": "r²SCAN", "starting_structure": "a calculated one from the Alexandria database"}, "ground_state": {"method": "r²SCAN", "program": "dft", "energy_above_hull_meV_per_atom": 77, "magnetic_order": "none"}, "notes_on_the_results": {"notes": ["The plasma frequency is 2.98 eV at 3° from c, 2.93 along b and 1.96 at 3° from the normal to the bc plane, with a root mean square of 2.66. On their own k-mesh, these sums have 0.48 states per eV and atom at the Fermi level.", "The resistivity times λ is 18.3 × 10⁻¹⁶ Ω m² at 4° from c, 18.5 along b and 31.3 at 4° from the normal to the bc plane, with a harmonic mean of 21.3.", "The remaining notes are on the crystal's structure and ground state.", "The crystal's relaxation began in space group P2_1/c with 20 atoms in the primitive cell, and ended within 0.03 Å of the higher symmetry of space group C2/m.", "Started from a learned potential's guess instead, DFT relaxes the crystal into another form, with space group P2_1/c and 15.23 Å³ per atom, which is 4 meV per atom lower.", "Spin–orbit coupling takes the ground state's density of states at the Fermi level from 0.47 to 0.36 per eV per atom."]}, "run_times": {"this_property": ["r²SCAN single point with band energies, 3 runs (10 atoms, 300 k-points): from 11 s (bands at 320 k-points) to 35 s (bands at 366 k-points) on 16 vCPUs, summing to 62 s.", "BoltzTraP2, band interpolation and Boltzmann transport, 2 runs (10 atoms, 6 bands): 6 s (150 irreducible k-points) and 7 s (366 irreducible k-points) on 4 vCPUs (AMD EPYC).", "Together these used 17 vCPU-minutes."]}}